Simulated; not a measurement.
{"formula": "La2Cu3AuAs4", "space_group": "P-4m2", "property": "electric field gradients and quadrupole couplings", "method": {"name": "r²SCAN", "program": "dft", "known_error": "These runs use's own PAW data, which differ from the ground state's."}, "notes": ["The gradients are for atoms at rest. Vzz is the tensor's principal value of largest size. A coupling is the size of eQVzz/h, for the isotope's tabulated quadrupole moment Q (Stone, IAEA, INDC(NDS)-0833, 2021). A site's number counts its element's sites in the structure's order.", "Spin–orbit coupling is left out, which can move the gradients at and beside Au. In our tests it moved some heavy elements' by next to nothing, and Bi's in Bi₂Se₃ by over half."], "caution": "Some of these results are doubtful; see the notes after them.", "values": {"sites": {"La": {"Vzz_1e21_V_per_m2": -0.8, "asymmetry": 0.88, "isotope": "139La", "quadrupole_coupling_size_MHz": 3.97, "highest_NQR_line_MHz": 0.78}, "Cu1": {"Vzz_1e21_V_per_m2": -0.12, "asymmetry": 0.0, "isotope": "63Cu", "quadrupole_coupling_size_MHz": 0.663, "highest_NQR_line_MHz": 0.332}, "Cu2": {"Vzz_1e21_V_per_m2": 0.26, "asymmetry": 0.59, "isotope": "63Cu", "quadrupole_coupling_size_MHz": 1.39, "highest_NQR_line_MHz": 0.734}, "Au": {"Vzz_1e21_V_per_m2": -2.92, "asymmetry": 0.0, "Vzz_axis": "along c", "isotope": "197Au", "quadrupole_coupling_size_MHz": 38.6, "highest_NQR_line_MHz": 19.3}, "As1": {"Vzz_1e21_V_per_m2": -13.1, "asymmetry": 0.0, "isotope": "75As", "quadrupole_coupling_size_MHz": 98.5, "highest_NQR_line_MHz": 49.2}, "As2": {"Vzz_1e21_V_per_m2": -13.6, "asymmetry": 0.0, "isotope": "75As", "quadrupole_coupling_size_MHz": 102, "highest_NQR_line_MHz": 51.2}, "As3": {"Vzz_1e21_V_per_m2": -4.18, "asymmetry": 0.55, "isotope": "75As", "quadrupole_coupling_size_MHz": 31.4, "highest_NQR_line_MHz": 16.5}}}, "structure": {"cell": {"a": 4.435, "c": 9.792}, "sites": [["La", "2g", 0, 0.5, 0.2577], ["Cu", "1a", 0, 0, 0], ["Cu", "2g", 0, 0.5, 0.6126], ["Au", "1b", 0.5, 0.5, 0], ["As", "1c", 0.5, 0.5, 0.5], ["As", "1d", 0, 0, 0.5], ["As", "2g", 0, 0.5, 0.8555]], "relaxed_in": "r²SCAN", "starting_structure": "a calculated one from the Alexandria database"}, "ground_state": {"method": "r²SCAN", "program": "dft", "energy_above_hull_meV_per_atom": 79, "magnetic_order": "none"}, "notes_on_the_results": {"notes": ["By Löwdin's projections in the DFT code, Au's d orbitals hold 9.64 electrons, and dxy + dx²−y² − (dxz + dyz)/2 − dz² is +0.02, with z along the axis of Vzz. These counts move charge from anions to cations, so they compare only between sites with like neighbours, and to about 0.03 electron. A positive imbalance makes Vzz more positive, but uneven p orbitals, which aren't counted, often outweigh it.", "The gradient at Au is less sure than the known error says. Those of linear gold(I) were 11 to 38% too small, and those of square-planar gold(III) up to 1.9 mm/s off, most of all where the measured one is near zero.", "At La, Cu1, Cu2, As1, As2 and As3, a coarser mesh of k-points may change the gradient by up to a quarter, or by 0.04 × 10²¹ V/m² where it is small.", "Where the asymmetry is near 1, Vzz's sign and axis say little."]}, "run_times": {"this_property": ["r²SCAN single point with electric field gradients (10 atoms, 2,028 k-points): 2.0 min on 4 vCPUs (Intel Xeon).", "r²SCAN single point with electric field gradients on a coarser k-mesh as a check (10 atoms, 968 k-points): 70 s on 4 vCPUs (Intel Xeon).", "r²SCAN single point (10 atoms, 486 k-points): 76 s on 4 vCPUs (Intel Xeon).", "Together these used 18 vCPU-minutes."]}}